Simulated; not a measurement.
{"formula": "C14H8Br2F2O2", "space_group": "P2_1/c", "property": "electric field gradients and quadrupole couplings", "method": {"name": "r²SCAN+rVV10", "program": "dft", "known_error": "In our tests on 74 crystals, 83 quadrupole couplings of various elements lay typically 10% from the measured ones, and within 25% four times in five, though small ones can be far off."}, "notes": ["The gradients are for atoms at rest. Vzz is the tensor's principal value of largest size. A coupling is the size of eQVzz/h, for the isotope's tabulated quadrupole moment Q (Stone, IAEA, INDC(NDS)-0833, 2021). A site's number counts its element's sites in the structure's order.", "Our tests had no ²H. Where water or a CH₃, NH₃ or NH₄ group turns, a measured coupling is an average, and can be far smaller.", "The remaining notes are on the crystal's structure and ground state.", "In a crystal of molecules, the gap in r²SCAN+rVV10 was typically 35 to 45% narrower than by G₀W₀ in our tests."], "caution": "Some of these results are doubtful; see the notes after them.", "structure": {"cell": {"a": 3.956, "b": 5.605, "c": 28.905, "beta": 92.19}, "sites": [["C", "4e", -0.0046, 0.1611, 0.0922], ["C", "4e", 0.0522, 0.5973, 0.3622], ["C", "4e", 0.0685, 0.246, 0.1731], ["C", "4e", 0.0982, 0.5573, 0.4856], ["C", "4e", 0.1593, 0.1298, 0.5808], ["C", "4e", 0.2333, 0.0445, 0.6618], ["C", "4e", 0.2799, 0.5197, 0.1161], ["H", "4e", 0.0334, 0.1979, 0.2088], ["H", "4e", 0.1817, 0.0669, 0.8542], ["H", "4e", 0.1962, 0.0817, 0.5451], ["H", "4e", 0.4093, 0.6831, 0.1075], ["O", "4e", 0.132, -0.0007, 0.9412], ["Br", "4e", 0.4011, 0.6574, 0.2103], ["F", "4e", 0.297, 0.7363, 0.5015]], "relaxed_in": "r²SCAN+rVV10", "starting_structure": "a measured one from the Crystallography Open Database"}, "values": {"sites": {"C1": {"Vzz_1e21_V_per_m2": -3.9, "asymmetry": 0.7}, "C2": {"Vzz_1e21_V_per_m2": 2.34, "asymmetry": 0.17}, "C3": {"Vzz_1e21_V_per_m2": 2.73, "asymmetry": 0.19}, "C4": {"Vzz_1e21_V_per_m2": 4.46, "asymmetry": 0.6}, "C5": {"Vzz_1e21_V_per_m2": 2.12, "asymmetry": 0.17}, "C6": {"Vzz_1e21_V_per_m2": -3.25, "asymmetry": 0.84}, "C7": {"Vzz_1e21_V_per_m2": 2.55, "asymmetry": 0.13}, "H1": {"Vzz_1e21_V_per_m2": 2.84, "asymmetry": 0.07, "isotope": "2H", "quadrupole_coupling_size_MHz": 0.196, "highest_NQR_line_MHz": 0.151}, "H2": {"Vzz_1e21_V_per_m2": 2.87, "asymmetry": 0.07, "isotope": "2H", "quadrupole_coupling_size_MHz": 0.199, "highest_NQR_line_MHz": 0.152}, "H3": {"Vzz_1e21_V_per_m2": 2.89, "asymmetry": 0.09, "isotope": "2H", "quadrupole_coupling_size_MHz": 0.2, "highest_NQR_line_MHz": 0.154}, "H4": {"Vzz_1e21_V_per_m2": 2.88, "asymmetry": 0.07, "isotope": "2H", "quadrupole_coupling_size_MHz": 0.199, "highest_NQR_line_MHz": 0.153}, "O": {"Vzz_1e21_V_per_m2": 17.7, "asymmetry": 0.76, "isotope": "17O", "quadrupole_coupling_size_MHz": 11.0, "highest_NQR_line_MHz": 3.02}, "Br": {"Vzz_1e21_V_per_m2": 73.7, "asymmetry": 0.05, "Vzz_axis": "towards a neighbouring C", "isotope": "79Br", "quadrupole_coupling_size_MHz": 550, "highest_NQR_line_MHz": 275}, "F": {"Vzz_1e21_V_per_m2": 27.7, "asymmetry": 0.07}}}, "ground_state": {"method": "r²SCAN+rVV10", "program": "dft", "energy_above_hull_meV_per_atom": 342, "magnetic_order": "none"}, "notes_on_the_results": {"notes": ["Among the atoms of Br, Vzz lies along 2 different directions.", "By Löwdin's projections, Br's p orbital along the axis of Vzz holds 1.21 electrons, and the two across it 1.94 each on average. These counts move charge from anions to cations, so they compare only between sites with like neighbours, and to about 0.03 electron. In our tests such counts followed large changes of a gradient, but not always those of about 10%.", "Where the asymmetry is near 1, Vzz's sign and axis say little."]}, "run_times": {"this_property": ["r²SCAN+rVV10 single point with electric field gradients (56 atoms, 60 k-points): 9 s on 16 vCPUs (AMD EPYC).", "r²SCAN+rVV10 single point (56 atoms, 60 k-points): 31 s on 16 vCPUs (Intel Xeon).", "Together these used 11 vCPU-minutes."]}}